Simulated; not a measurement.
{"conductor": "TaP (TaAs type)", "space_group": "I4_1md (109)", "shape": "a free-standing (112) film whose faces are the two unlike sides of one cut, with the upper ending in Ta", "atoms_in_the_bare_cut's_repeat": "Ta6P6", "nominal_thickness_nm_at_r²SCAN's_lattice": 0.65, "series": ["The (112) films of TaP (TaAs type) whose faces are the two unlike sides of one cut, with the upper ending in Ta", "Conductors' bare films of about 0.7 nm in thickness"], "about": "The ballistic conductance counts the channels that are open along the current, with the atoms at rest. It's the most that this perfect periodic structure could pass, with ideal contacts, and isn't a resistivity: a real line conducts far less once it's longer than a mean free path, and roughness can scatter its surface's states most.", "method": "Plane-wave PAW DFT in VASP, in r²SCAN, PBEsol, RPBE and PBEsol+SOC, at 450 eV, with the datasets P and Ta_pv, about 15 Å of vacuum and no dipole correction. The structure is r²SCAN's, and in PBEsol and RPBE it's scaled evenly to that method's own bulk volume, without being relaxed again. PBEsol+SOC adds spin–orbit coupling to PBEsol's converged potential, without further self-consistency. The self-consistent run, which gives the work function, has a Gaussian smearing of 0.06 eV, and k-points that span 60 Å or more. In its fixed potential we took the bands and their slopes at 130 k-points in r²SCAN. Our own script then continued each level linearly across its cell of that mesh, found the chemical potential at 300 K, and averaged the number of open channels over the electrons' energies. The bulk's values are calculated likewise, along the same direction, with our tests' finer mesh and shorter step, which may still leave them a few per cent too high. The nominal thickness is that of a layer that holds the conductor's atoms at the bulk's mean volume for an atom. The excess energy is at 0 K, over as much of the bulk crystal as its atoms make. 1 fΩ m² is 10⁻¹⁵ Ω m², and one quantum is 77.5 µS.", "structure_found_by": "It's a flat cut through the crystal. It keeps r²SCAN's bulk lattice along its plane, in the shortest repeat. PBEsol relaxed all its atoms, both as cut and from a shaken start with no symmetry. The shaken one ended no lower, to within 5 meV, so r²SCAN then relaxed the other. Longer repeats and other packings weren't searched, so it needn't be the lowest form, and a real film might reconstruct or break up. r²SCAN's relaxation has 0.1 eV of smearing, and k-points that span 40 Å or more. With those it also tried a start with parallel moments and one with mixed signs. The cell is 0.036 eV lower with moments, so it was relaxed again with them, and the other methods start from those. Each method's final run also started from larger moments, whose state is taken, with no further relaxation, if it's over 3 meV lower. Another magnetic order may be lower still.", "tests": "Our sums gave free electrons' exact conductance within 1% in one, two and three dimensions, but they can miscount at a node or a small gap, usually upwards, unless the mesh there is very fine. Several metals' bulk conductances are within about 1% of those that a second code, our DFT code, gave by another method, and CoSi's and CuAl2's within 3%. A finer mesh moved most tested bulks' by at most about 1%. In seven films, of Cu, Ru, Mo, NiAl, MoP, CoSi and NbAs, a cutoff of 600 eV, 5 Å more vacuum, denser k-points or a finer mesh for the bands moved r²SCAN's conductance by at most 1.1%, its excess energy by 0.4% and its work function by 0.03 eV (0.7%). ", "lab_check": "The conductance hasn't been checked against measurements. The work functions missed our check, on 24 clean faces of ten elements, in films of 1.5 nm or more, against Derry, Kern and Worth's recommended values (as arXiv:1902.07811 quotes them). On average r²SCAN's were 0.28 eV (5.9%) off, PBEsol's 0.20 eV (4.2%) and RPBE's 0.41 eV (8.7%), mostly too low, where our mark was 5%. Their changes between faces were 38 to 43% off, against a mark of 35%, though about 89% had the right sign.", "doubts": ["Some of these results are doubtful; see the notes after them."], "results": {"r²SCAN": {"ballistic_conductance_along": {"[1-10]": {"in_quanta_of_2e2_over_h_per_nm_of_width": 1.74, "per_area_of_the_cross_section_per_fOhm_m2": 0.207, "the_bulk's_per_fOhm_m2": 0.0516, "over_the_bulk's": 4.01, "quanta_with_the_chemical_potential_shifted_by_eV": {"-0.2": 1.55, "-0.1": 1.46, "+0.1": 1.94, "+0.2": 2.16}, "percent_in_the_up_spin": 56, "conductivity_over_the_bulk's_if_all_states_had_one_lifetime": 1.37}, "[11-1]": {"in_quanta_of_2e2_over_h_per_nm_of_width": 1.43, "per_area_of_the_cross_section_per_fOhm_m2": 0.17, "the_bulk's_per_fOhm_m2": 0.0304, "over_the_bulk's": 5.57, "quanta_with_the_chemical_potential_shifted_by_eV": {"-0.2": 1.71, "-0.1": 1.49, "+0.1": 1.68, "+0.2": 2.34}, "percent_in_the_up_spin": 47, "conductivity_over_the_bulk's_if_all_states_had_one_lifetime": 2.63}}, "density_of_states_at_the_chemical_potential_per_eV_and_atom_of_the_conductor": 0.465, "the_bulk's_density_of_states": 0.0328, "mean_of_the_two_faces'_work_functions_eV": 4.26, "excess_energy_eV_per_atom": 0.707, "excess_energy_per_nominal_surface_J_m2": 2.35, "moments_in_the_atoms'_spheres_muB": {"least": -0.02, "most": 0.59, "sum": 2.1}}, "PBEsol": {"lengths_scaled_by": 0.994, "ballistic_conductance_along": {"[1-10]": {"in_quanta_of_2e2_over_h_per_nm_of_width": 3.55, "per_area_of_the_cross_section_per_fOhm_m2": 0.425, "the_bulk's_per_fOhm_m2": 0.0516, "over_the_bulk's": 8.22, "quanta_with_the_chemical_potential_shifted_by_eV": {"-0.2": 3.24, "-0.1": 3.94, "+0.1": 3.64, "+0.2": 3.71}, "conductivity_over_the_bulk's_if_all_states_had_one_lifetime": 3.57}, "[11-1]": {"in_quanta_of_2e2_over_h_per_nm_of_width": 2.6, "per_area_of_the_cross_section_per_fOhm_m2": 0.311, "the_bulk's_per_fOhm_m2": 0.031, "over_the_bulk's": 10.0, "quanta_with_the_chemical_potential_shifted_by_eV": {"-0.2": 3.41, "-0.1": 3.71, "+0.1": 3.13, "+0.2": 2.98}, "conductivity_over_the_bulk's_if_all_states_had_one_lifetime": 4.81}}, "density_of_states_at_the_chemical_potential_per_eV_and_atom_of_the_conductor": 0.8, "the_bulk's_density_of_states": 0.0335, "mean_of_the_two_faces'_work_functions_eV": 4.33, "excess_energy_eV_per_atom": 0.763, "excess_energy_per_nominal_surface_J_m2": 2.56, "moments_in_the_atoms'_spheres_muB": "none"}, "RPBE": {"lengths_scaled_by": 1.0073, "ballistic_conductance_along": {"[1-10]": {"in_quanta_of_2e2_over_h_per_nm_of_width": 3.24, "per_area_of_the_cross_section_per_fOhm_m2": 0.382, "the_bulk's_per_fOhm_m2": 0.0509, "over_the_bulk's": 7.51, "quanta_with_the_chemical_potential_shifted_by_eV": {"-0.2": 2.97, "-0.1": 3.61, "+0.1": 3.65, "+0.2": 3.52}, "percent_in_the_up_spin": 49, "conductivity_over_the_bulk's_if_all_states_had_one_lifetime": 3.08}, "[11-1]": {"in_quanta_of_2e2_over_h_per_nm_of_width": 2.76, "per_area_of_the_cross_section_per_fOhm_m2": 0.325, "the_bulk's_per_fOhm_m2": 0.0306, "over_the_bulk's": 10.6, "quanta_with_the_chemical_potential_shifted_by_eV": {"-0.2": 3.07, "-0.1": 3.5, "+0.1": 2.89, "+0.2": 2.79}, "percent_in_the_up_spin": 53, "conductivity_over_the_bulk's_if_all_states_had_one_lifetime": 4.99}}, "density_of_states_at_the_chemical_potential_per_eV_and_atom_of_the_conductor": 0.876, "the_bulk's_density_of_states": 0.036, "mean_of_the_two_faces'_work_functions_eV": 4.1, "excess_energy_eV_per_atom": 0.629, "excess_energy_per_nominal_surface_J_m2": 2.06, "moments_in_the_atoms'_spheres_muB": {"least": 0.0, "most": 0.13, "sum": 0.26}}, "PBEsol+SOC": {"lengths_scaled_by": 0.994, "ballistic_conductance_along": {"[1-10]": {"in_quanta_of_2e2_over_h_per_nm_of_width": 3.45, "per_area_of_the_cross_section_per_fOhm_m2": 0.413, "the_bulk's_per_fOhm_m2": 0.0356, "over_the_bulk's": 11.6, "quanta_with_the_chemical_potential_shifted_by_eV": {"-0.2": 2.92, "-0.1": 3.63, "+0.1": 2.86, "+0.2": 3.09}, "conductivity_over_the_bulk's_if_all_states_had_one_lifetime": 5.88}, "[11-1]": {"in_quanta_of_2e2_over_h_per_nm_of_width": 2.47, "per_area_of_the_cross_section_per_fOhm_m2": 0.295, "the_bulk's_per_fOhm_m2": 0.0227, "over_the_bulk's": 13.0, "quanta_with_the_chemical_potential_shifted_by_eV": {"-0.2": 2.65, "-0.1": 2.95, "+0.1": 2.49, "+0.2": 2.56}, "conductivity_over_the_bulk's_if_all_states_had_one_lifetime": 7.48}}, "density_of_states_at_the_chemical_potential_per_eV_and_atom_of_the_conductor": 0.864, "the_bulk's_density_of_states": 0.0335}}, "agreement_on_the_conductance_per_area": {"[1-10]": {"range_across_methods_as_percent_of_their_mean": 61, "it_is": "above the bulk's in every method"}, "[11-1]": {"range_across_methods_as_percent_of_their_mean": 57, "it_is": "above the bulk's in every method"}}, "inside_the_film": {"about": "In r²SCAN. The shares of the conductance along [1-10] weigh each state by its projections on the atoms' spheres, which favour d orbitals.", "layers": 6, "spacings_of_the_top_layers_in_the_bulk_and_here_A": [[0.362, -0.038], [1.812, 1.997], [0.362, 0.426]], "percent_of_the_conductance_by_layer_from_the_top": [["Ta2", 43.2], ["P2", 3.8], ["Ta2", 18.9], ["P2", 1.6], ["Ta2", 29.8], ["P2", 2.8]]}, "structure_in_r²SCAN": {"repeat_A": [[4.702, 0.0, 0.0], [0.0, 6.1641, 0.0]], "currents'_directions": {"[1-10]": [1.0, 0.0, 0.0], "[11-1]": [0.0, -1.0, 0.0]}, "atoms_A": [["P", 1.056, 4.031, 7.402], ["P", 2.471, 0.948, 7.402], ["Ta", 3.442, 4.883, 7.955], ["Ta", 0.084, 1.801, 7.955], ["P", 3.511, 3.075, 9.627], ["P", 0.015, -0.007, 9.627], ["Ta", 1.162, 3.958, 10.053], ["Ta", 2.364, 0.876, 10.053], ["P", 1.202, 2.188, 12.05], ["P", 2.324, 5.27, 12.05], ["Ta", 3.568, 3.083, 12.013], ["Ta", -0.042, 0.001, 12.013]], "their_moments_muB": [-0.01, -0.01, 0.44, 0.44, -0.02, -0.02, 0.04, 0.04, -0.01, -0.01, 0.57, 0.57]}, "notes_on_the_results": {"doubts": ["It has moments in r²SCAN, unlike the bulk in these runs. r²SCAN tends to overestimate a metal's moments, so they may be too large or spurious.", "The methods differ by over half on the largest moment, which is part of their spread."]}, "run_times": ["r²SCAN relaxation of a bulk crystal, in VASP, 2 runs (4 atoms): 54 to 181 s each on 16 vCPUs (AMD EPYC, Intel Xeon).", "r²SCAN bands of a bulk crystal, in VASP (4 atoms): 4,726 s on 32 vCPUs (Intel Xeon).", "PBEsol relaxation of a bulk crystal, in VASP, 2 runs (4 atoms): 17 to 97 s each on 16 vCPUs (AMD EPYC).", "PBEsol bands of a bulk crystal, in VASP (4 atoms): 1,688 s on 32 vCPUs (Intel Xeon).", "RPBE relaxation of a bulk crystal, in VASP, 2 runs (4 atoms): 16 to 93 s each on 16 vCPUs (AMD EPYC, Intel Xeon).", "RPBE bands of a bulk crystal, in VASP (4 atoms): 1,651 s on 32 vCPUs (Intel Xeon).", "PBEsol bands with spin–orbit coupling of a bulk crystal, in VASP (4 atoms): 15,539 s on 32 vCPUs (Intel Xeon).", "PBEsol relaxation of a film, in VASP, 2 runs (12 atoms): 324 to 561 s each on 16 vCPUs (AMD EPYC).", "r²SCAN relaxation of a film, in VASP, 2 runs (12 atoms): 911 to 1,470 s each on 16 vCPUs (Intel Xeon).", "r²SCAN single point of a film, in VASP, 3 runs (12 atoms): 1,133 to 1,314 s each on 16 vCPUs (Intel Xeon).", "r²SCAN relaxation of a film, in VASP, which ended unfinished (12 atoms): 6,209 s on 16 vCPUs (Intel Xeon).", "r²SCAN bands of a film, in VASP (12 atoms): 3,660 s on 16 vCPUs (Intel Xeon).", "r²SCAN single point of a bulk crystal, in VASP (4 atoms): 467 s on 16 vCPUs (Intel Xeon).", "PBEsol bands of a film, in VASP (12 atoms): 1,569 s on 16 vCPUs (AMD EPYC).", "PBEsol single point of a film, in VASP (12 atoms): 429 s on 16 vCPUs (AMD EPYC).", "PBEsol single point of a bulk crystal, in VASP (4 atoms): 241 s on 16 vCPUs (AMD EPYC).", "RPBE bands of a film, in VASP (12 atoms): 1,602 s on 16 vCPUs (AMD EPYC).", "RPBE single point of a film, in VASP (12 atoms): 488 s on 16 vCPUs (Intel Xeon).", "RPBE single point of a bulk crystal, in VASP (4 atoms): 464 s on 16 vCPUs (AMD EPYC).", "PBEsol bands with spin–orbit coupling of a film, in VASP (12 atoms): 2,900 s on 16 vCPUs (AMD EPYC)."]}